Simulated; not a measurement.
{"material": "amorphous Ta₂O₅ on Si", "family": "amorphous insulators on silicon, germanium and other cubic channels", "design": {"channel": "Si", "host": "Ta", "guest": null, "share": 0.1, "nitrogen": 0}, "what": "one periodic stack of amorphous Ta₂O₅ and Si(001), with two interfaces", "formula": "Ta30O91Si88", "method": "A stack is periodic, with two abrupt interfaces on Si(001), and has no native oxide, interlayer, hydrogen or fixed charge. The insulator has just enough extra anions to take the electrons of the faces' cut bonds. The insulator was melted and quenched between the faces by the learned potential PET-MAD, with every mass set to 25 u, under restraints that keep the channel whole, its back bonds free of anions, the anions apart and the film unpolarised. Then r²SCAN relaxed it for up to about eight steps at one k-point, with the channel's inner planes held, and lined up the two sides by the potentials at their atoms. The insulator's edges are medians over 6 cells of the glass alone, which PET-MAD quenched and r²SCAN relaxed. They are from PBE0 with 1/ε∞ of exact exchange, in one snapshot of PET-MAD's zero-point and 300 K vibrations. The channel's edges are HSE06's at r²SCAN's lattice, with the valence edge raised as spin–orbit coupling raises r²SCAN's. The code is our DFT code, but for the channel's lattice and spin–orbit shift and the glass's ε∞, which are VASP's.", "check_against_measurements": {"summary": "This method failed its check, against internal photoemission from one group on 12 channels and photoemission from seven groups on silicon. Between channels, a change in the insulator's conduction edge over the channel's valence edge was 0.68 eV off (root mean square), where 0.5 was allowed and predicting no change gives 0.70. A change of insulator was 0.69 eV off for electrons, against 0.64, and 0.87 for holes, against 0.92. Without silica, both were about twice as far off as predicting no change. Against internal photoemission, the conduction edges of insulators other than silica lay 0.5 eV too low on silicon, on average, and 0.5 eV too high on germanium. Barriers for holes were 0.7 eV too high on average, and Al₂O₃'s and HfO₂'s on silicon 0.9 to 2.3 eV too high. Nine of the alloy channels weren't compared, SiGe among them. The channel's gap, which the barrier for electrons subtracts, is unchecked, as are the density, the permittivity and the bonds.", "properties": {}}, "caveats": ["The potential feels no long-range field, and it sets where the ions near the interface end up, and so the interface's dipole. Melting eight pairs again in r²SCAN moved their mean barriers by up to 0.7 eV, and the standard errors leave that out.", "A stack has a gap if r²SCAN gives it over 0.3 eV at its one k-point. The others are averaged in, and the mean is unsound if they are the majority.", "By our own rule, a cell is partly crystallised if its cations' strongest Bragg peak is over half a perfect crystal's. Glassy ones have 0.15 to 0.4 of it, and some lie between.", "The hybrid's gaps of these glasses can miss those of real films by about 2 eV either way. Silica's is 9.9 eV against a measured 8.9 (Afanas'ev and Stesmans, 2000)."], "against_photoemission": "In this design's mean, the barrier for holes is 0.93 eV above one group's measured value.", "this_stack": {"electron_barrier_ev": 0.586, "hole_barrier_ev": 3.976, "r2scan_gap_at_one_k_point_ev": 0.107}, "mean_of_all_stacks": {"electron_barrier_ev": 0.481, "hole_barrier_ev": 4.081, "percent_with_a_gap": 60.0}, "partly_crystallised": false, "strongest_bragg_peak_of_the_cations": 0.321, "mean_atom_of_the_channel_faces": {"bonds_to_insulator_anions": 2.125, "bonds_to_insulator_cations": 0.0, "bonds_along_the_face": 0.0, "share_with_under_four_bonds": 0.0}, "largest_force_left_ev_angstrom": 0.082, "quench_ps": 13.8, "structure_from_learned_potential": {"lattice_angstrom": [[10.88, 0.0, 0.0], [0.0, 10.88, 0.0], [0.0, 0.0, 31.147]], "sites_fractional": [["Si", 0.979, 0.9649, 0.4354], ["Si", 0.2558, 0.267, 0.4312], ["Si", 0.97, 0.5188, 0.4336], ["Si", 0.2809, 0.7438, 0.4259], ["Si", 0.4532, 0.9764, 0.4405], ["Si", 0.8326, 0.276, 0.4599], ["Si", 0.4787, 0.4525, 0.431], ["Si", 0.7561, 0.773, 0.4387], ["Si", 0.1154, 0.3903, 0.3942], ["Si", 0.365, 0.1209, 0.3919], ["Si", 0.1217, 0.8589, 0.3918], ["Si", 0.393, 0.609, 0.3866], ["Si", 0.6322, 0.3523, 0.3929], ["Si", 0.8719, 0.132, 0.3994], ["Si", 0.6151, 0.8851, 0.3978], ["Si", 0.8506, 0.6334, 0.389], ["Si", 0.998, 0.2514, 0.3517], ["Si", 0.243, 0.9935, 0.3491], ["Si", 0.9929, 0.7443, 0.3477], ["Si", 0.2471, 0.4988, 0.3479], ["Si", 0.4985, 0.2428, 0.3492], ["Si", 0.7468, 0.0061, 0.3528], ["Si", 0.5076, 0.754, 0.349], ["Si", 0.7387, 0.4917, 0.3489], ["Si", 0.125, 0.125, 0.3056], ["Si", 0.375, 0.375, 0.3056], ["Si", 0.125, 0.625, 0.3056], ["Si", 0.375, 0.875, 0.3056], ["Si", 0.625, 0.125, 0.3056], ["Si", 0.875, 0.375, 0.3056], ["Si", 0.625, 0.625, 0.3056], ["Si", 0.875, 0.875, 0.3056], ["Si", 0.0, 0.0, 0.262], ["Si", 0.25, 0.25, 0.262], ["Si", 0.0, 0.5, 0.262], ["Si", 0.25, 0.75, 0.262], ["Si", 0.5, 0.0, 0.262], ["Si", 0.75, 0.25, 0.262], ["Si", 0.5, 0.5, 0.262], ["Si", 0.75, 0.75, 0.262], ["Si", 0.125, 0.375, 0.2183], ["Si", 0.375, 0.125, 0.2183], ["Si", 0.125, 0.875, 0.2183], ["Si", 0.375, 0.625, 0.2183], ["Si", 0.625, 0.375, 0.2183], ["Si", 0.875, 0.125, 0.2183], ["Si", 0.625, 0.875, 0.2183], ["Si", 0.875, 0.625, 0.2183], ["Si", 0.0, 0.25, 0.1747], ["Si", 0.25, 0.0, 0.1747], ["Si", 0.0, 0.75, 0.1747], ["Si", 0.25, 0.5, 0.1747], ["Si", 0.5, 0.25, 0.1747], ["Si", 0.75, 0.0, 0.1747], ["Si", 0.5, 0.75, 0.1747], ["Si", 0.75, 0.5, 0.1747], ["Si", 0.125, 0.125, 0.131], ["Si", 0.375, 0.375, 0.131], ["Si", 0.125, 0.625, 0.131], ["Si", 0.375, 0.875, 0.131], ["Si", 0.625, 0.125, 0.131], ["Si", 0.875, 0.375, 0.131], ["Si", 0.625, 0.625, 0.131], ["Si", 0.875, 0.875, 0.131], ["Si", 0.0042, 0.9998, 0.0859], ["Si", 0.2498, 0.2472, 0.0859], ["Si", 0.0055, 0.4948, 0.0859], ["Si", 0.2466, 0.7533, 0.0851], ["Si", 0.5002, 0.9989, 0.086], ["Si", 0.7461, 0.2497, 0.0877], ["Si", 0.494, 0.5044, 0.087], ["Si", 0.7481, 0.7479, 0.0887], ["Si", 0.1191, 0.3578, 0.039], ["Si", 0.3811, 0.1294, 0.042], ["Si", 0.1329, 0.8836, 0.0384], ["Si", 0.3563, 0.6159, 0.0411], ["Si", 0.6225, 0.3795, 0.0457], ["Si", 0.8676, 0.1194, 0.0449], ["Si", 0.6147, 0.8593, 0.0438], ["Si", 0.8766, 0.626, 0.0466], ["Si", 0.9582, 0.2586, 0.996], ["Si", 0.2711, 0.0085, 0.9928], ["Si", 0.9775, 0.7699, 0.0032], ["Si", 0.2559, 0.4663, 0.9948], ["Si", 0.483, 0.281, 0.9997], ["Si", 0.7647, 0.9664, 0.0067], ["Si", 0.5086, 0.7087, 0.0002], ["Si", 0.7665, 0.4867, 0.0042], ["Ta", 0.9543, 0.0422, 0.6846], ["Ta", 0.9237, 0.3749, 0.6545], ["Ta", 0.5716, 0.2775, 0.8979], ["O", 0.9236, 0.5131, 0.8032], ["O", 0.7022, 0.0041, 0.9613], ["Ta", 0.0811, 0.1345, 0.514], ["O", 0.4388, 0.6137, 0.7937], ["O", 0.6808, 0.1122, 0.889], ["Ta", 0.2701, 0.1465, 0.721], ["O", 0.8086, 0.8196, 0.8612], ["O", 0.7646, 0.891, 0.5516], ["O", 0.2738, 0.3077, 0.7], ["O", 0.0306, 0.8937, 0.7084], ["O", 0.2338, 0.8132, 0.5346], ["O", 0.7868, 0.7999, 0.7001], ["O", 0.202, 0.5737, 0.8631], ["O", 0.1243, 0.2889, 0.5453], ["O", 0.7047, 0.7351, 0.4862], ["O", 0.3682, 0.75, 0.8565], ["O", 0.8715, 0.8657, 0.4468], ["O", 0.3683, 0.9248, 0.9657], ["O", 0.3702, 0.2137, 0.6185], ["O", 0.5011, 0.7966, 0.5412], ["O", 0.2774, 0.4603, 0.5941], ["O", 0.013, 0.704, 0.9585], ["O", 0.2029, 0.7771, 0.7837], ["O", 0.0092, 0.983, 0.7982], ["O", 0.5333, 0.4492, 0.7442], ["O", 0.5696, 0.7864, 0.7397], ["O", 0.0089, 0.6211, 0.4713], ["O", 0.031, 0.6426, 0.7363], ["Ta", 0.6252, 0.4199, 0.5212], ["Ta", 0.9739, 0.9086, 0.854], ["O", 0.8956, 0.5785, 0.6522], ["O", 0.2088, 0.0969, 0.7757], ["O", 0.2495, 0.6534, 0.4684], ["Ta", 0.8113, 0.021, 0.5866], ["Ta", 0.3178, 0.3592, 0.6418], ["O", 0.4243, 0.1888, 0.7551], ["Ta", 0.0842, 0.1542, 0.8152], ["O", 0.5218, 0.3484, 0.555], ["Ta", 0.1311, 0.6944, 0.5082], ["O", 0.935, 0.7668, 0.8035], ["O", 0.9389, 0.0979, 0.5576], ["O", 0.184, 0.5119, 0.9513], ["Ta", 0.5769, 0.6151, 0.7579], ["O", 0.1094, 0.5803, 0.5501], ["Ta", 0.2812, 0.6486, 0.8168], ["O", 0.6475, 0.5794, 0.6947], ["O", 0.879, 0.9993, 0.8985], ["O", 0.7492, 0.3861, 0.6605], ["Ta", 0.6693, 0.9226, 0.7236], ["O", 0.6611, 0.0891, 0.6033], ["O", 0.1918, 0.2395, 0.853], ["Ta", 0.6589, 0.7433, 0.5463], ["Ta", 0.6037, 0.3776, 0.6932], ["Ta", 0.7608, 0.6707, 0.6614], ["O", 0.4012, 0.2122, 0.8968], ["Ta", 0.2522, 0.1262, 0.8966], ["O", 0.1905, 0.1941, 0.4701], ["Ta", 0.1065, 0.4209, 0.5799], ["O", 0.5365, 0.4984, 0.4769], ["O", 0.2089, 0.1023, 0.9557], ["O", 0.8718, 0.3765, 0.0014], ["O", 0.9486, 0.2159, 0.4849], ["O", 0.4833, 0.7086, 0.9456], ["Ta", 0.0472, 0.7959, 0.758], ["Ta", 0.8431, 0.6386, 0.8406], ["Ta", 0.3859, 0.8355, 0.9097], ["O", 0.6787, 0.5666, 0.5489], ["O", 0.8719, 0.4206, 0.4538], ["Ta", 0.3625, 0.9417, 0.5387], ["O", 0.1192, 0.3627, 0.6387], ["O", 0.5592, 0.2207, 0.6699], ["O", 0.6925, 0.7304, 0.6101], ["O", 0.4571, 0.012, 0.4923], ["O", 0.0561, 0.2954, 0.7796], ["O", 0.88, 0.8791, 0.9921], ["O", 0.9546, 0.5954, 0.8824], ["O", 0.3596, 0.8576, 0.4463], ["O", 0.3194, 0.9795, 0.8806], ["O", 0.1105, 0.1155, 0.6963], ["O", 0.3662, 0.0526, 0.6827], ["O", 0.8197, 0.032, 0.7206], ["O", 0.0462, 0.9842, 0.4821], ["O", 0.6768, 0.2717, 0.7402], ["O", 0.4283, 0.9867, 0.5912], ["O", 0.3662, 0.3614, 0.4456], ["O", 0.767, 0.5105, 0.9512], ["O", 0.5397, 0.4485, 0.9093], ["Ta", 0.4945, 0.0886, 0.6388], ["O", 0.0773, 0.794, 0.8739], ["O", 0.698, 0.5995, 0.8705], ["Ta", 0.7097, 0.9134, 0.9084], ["O", 0.5626, 0.2371, 0.9581], ["O", 0.9358, 0.412, 0.5929], ["O", 0.549, 0.8955, 0.8902], ["O", 0.7117, 0.7604, 0.9348], ["O", 0.9505, 0.2177, 0.9446], ["Ta", 0.845, 0.1859, 0.8956], ["Ta", 0.5763, 0.1908, 0.7789], ["O", 0.2298, 0.0505, 0.5389], ["O", 0.2431, 0.7461, 0.9281], ["O", 0.7157, 0.6204, 0.7887], ["Ta", 0.0425, 0.4656, 0.7646], ["O", 0.4631, 0.4362, 0.6593], ["O", 0.719, 0.2888, 0.4947], ["O", 0.7481, 0.3266, 0.8953], ["O", 0.9807, 0.4124, 0.7098], ["O", 0.5894, 0.9685, 0.6751], ["O", 0.5672, 0.2635, 0.8327], ["O", 0.9191, 0.1972, 0.8424], ["O", 0.6112, 0.5985, 0.9943], ["O", 0.2002, 0.5202, 0.7797], ["Ta", 0.6349, 0.5933, 0.9276], ["O", 0.3707, 0.3728, 0.983], ["Ta", 0.1146, 0.6379, 0.9141], ["O", 0.0933, 0.0457, 0.8698], ["O", 0.8977, 0.9561, 0.6338], ["O", 0.6237, 0.0232, 0.7726], ["O", 0.9137, 0.1992, 0.6554]]}, "structure_after_r2scan": {"lattice_angstrom": [[10.88, 0.0, 0.0], [0.0, 10.88, 0.0], [0.0, 0.0, 31.147]], "sites_fractional": [["Si", 0.9887, 0.9687, 0.4362], ["Si", 0.2661, 0.2747, 0.431], ["Si", 0.9779, 0.5224, 0.4344], ["Si", 0.2871, 0.7488, 0.4262], ["Si", 0.4594, 0.9812, 0.4397], ["Si", 0.8481, 0.2784, 0.4609], ["Si", 0.4878, 0.4573, 0.4309], ["Si", 0.7653, 0.7801, 0.4376], ["Si", 0.1208, 0.3936, 0.3948], ["Si", 0.3706, 0.1257, 0.3917], ["Si", 0.1252, 0.8615, 0.3918], ["Si", 0.398, 0.6133, 0.3869], ["Si", 0.6379, 0.3506, 0.3935], ["Si", 0.8817, 0.1366, 0.4012], ["Si", 0.6206, 0.8895, 0.3977], ["Si", 0.8558, 0.6344, 0.3897], ["Si", 0.0019, 0.255, 0.3518], ["Si", 0.2472, 0.9964, 0.3492], ["Si", 0.9955, 0.7463, 0.3477], ["Si", 0.2511, 0.502, 0.348], ["Si", 0.5016, 0.2478, 0.3486], ["Si", 0.7521, 0.0114, 0.3534], ["Si", 0.5111, 0.7578, 0.3487], ["Si", 0.7404, 0.4934, 0.3492], ["Si", 0.125, 0.125, 0.3056], ["Si", 0.375, 0.375, 0.3056], ["Si", 0.125, 0.625, 0.3056], ["Si", 0.375, 0.875, 0.3056], ["Si", 0.625, 0.125, 0.3056], ["Si", 0.875, 0.375, 0.3056], ["Si", 0.625, 0.625, 0.3056], ["Si", 0.875, 0.875, 0.3056], ["Si", 0.0, 0.0, 0.262], ["Si", 0.25, 0.25, 0.262], ["Si", 0.0, 0.5, 0.262], ["Si", 0.25, 0.75, 0.262], ["Si", 0.5, 0.0, 0.262], ["Si", 0.75, 0.25, 0.262], ["Si", 0.5, 0.5, 0.262], ["Si", 0.75, 0.75, 0.262], ["Si", 0.125, 0.375, 0.2183], ["Si", 0.375, 0.125, 0.2183], ["Si", 0.125, 0.875, 0.2183], ["Si", 0.375, 0.625, 0.2183], ["Si", 0.625, 0.375, 0.2183], ["Si", 0.875, 0.125, 0.2183], ["Si", 0.625, 0.875, 0.2183], ["Si", 0.875, 0.625, 0.2183], ["Si", 0.0, 0.25, 0.1747], ["Si", 0.25, 0.0, 0.1747], ["Si", 0.0, 0.75, 0.1747], ["Si", 0.25, 0.5, 0.1747], ["Si", 0.5, 0.25, 0.1747], ["Si", 0.75, 0.0, 0.1747], ["Si", 0.5, 0.75, 0.1747], ["Si", 0.75, 0.5, 0.1747], ["Si", 0.125, 0.125, 0.131], ["Si", 0.375, 0.375, 0.131], ["Si", 0.125, 0.625, 0.131], ["Si", 0.375, 0.875, 0.131], ["Si", 0.625, 0.125, 0.131], ["Si", 0.875, 0.375, 0.131], ["Si", 0.625, 0.625, 0.131], ["Si", 0.875, 0.875, 0.131], ["Si", 0.0063, 0.9989, 0.0866], ["Si", 0.2518, 0.2466, 0.0864], ["Si", 0.0072, 0.4938, 0.0867], ["Si", 0.2489, 0.7527, 0.0855], ["Si", 0.5017, 0.998, 0.0867], ["Si", 0.7484, 0.2482, 0.0882], ["Si", 0.4961, 0.5031, 0.0876], ["Si", 0.75, 0.7467, 0.0894], ["Si", 0.1231, 0.3596, 0.0398], ["Si", 0.3867, 0.1311, 0.0427], ["Si", 0.1376, 0.8857, 0.0393], ["Si", 0.3608, 0.6166, 0.0414], ["Si", 0.6275, 0.3804, 0.0466], ["Si", 0.8718, 0.1195, 0.0456], ["Si", 0.6188, 0.8607, 0.0447], ["Si", 0.8808, 0.6264, 0.0479], ["Si", 0.9629, 0.2606, 0.9983], ["Si", 0.2767, 0.0103, 0.9949], ["Si", 0.9843, 0.7697, 0.0059], ["Si", 0.2627, 0.4655, 0.9964], ["Si", 0.49, 0.2822, 0.0012], ["Si", 0.7716, 0.9646, 0.0085], ["Si", 0.5179, 0.7075, 0.0027], ["Si", 0.7704, 0.4895, 0.0059], ["Ta", 0.9775, 0.0524, 0.6833], ["Ta", 0.9487, 0.39, 0.6553], ["Ta", 0.5843, 0.2793, 0.8993], ["O", 0.9369, 0.5245, 0.8043], ["O", 0.7098, 0.0044, 0.963], ["Ta", 0.0993, 0.1407, 0.5135], ["O", 0.4552, 0.6316, 0.7921], ["O", 0.694, 0.1178, 0.891], ["Ta", 0.292, 0.1573, 0.719], ["O", 0.8187, 0.8263, 0.8622], ["O", 0.7883, 0.89, 0.5521], ["O", 0.2967, 0.3185, 0.6991], ["O", 0.0531, 0.9084, 0.7108], ["O", 0.2538, 0.8168, 0.5352], ["O", 0.8097, 0.8127, 0.7003], ["O", 0.2083, 0.5872, 0.8628], ["O", 0.1417, 0.2922, 0.5478], ["O", 0.7149, 0.7407, 0.4856], ["O", 0.3864, 0.7482, 0.86], ["O", 0.8786, 0.8732, 0.449], ["O", 0.3753, 0.9254, 0.9683], ["O", 0.3932, 0.2266, 0.618], ["O", 0.52, 0.8021, 0.5438], ["O", 0.2997, 0.4669, 0.5916], ["O", 0.0249, 0.7008, 0.962], ["O", 0.2223, 0.7906, 0.7871], ["O", 0.0284, 0.9875, 0.7992], ["O", 0.5516, 0.4638, 0.7435], ["O", 0.5911, 0.8012, 0.738], ["O", 0.0237, 0.6212, 0.472], ["O", 0.0475, 0.66, 0.7408], ["Ta", 0.643, 0.4228, 0.5204], ["Ta", 0.9861, 0.916, 0.8564], ["O", 0.9213, 0.5903, 0.6538], ["O", 0.2204, 0.1123, 0.7732], ["O", 0.2624, 0.6574, 0.4693], ["Ta", 0.8292, 0.0254, 0.5851], ["Ta", 0.3403, 0.3727, 0.6404], ["O", 0.4424, 0.1969, 0.7558], ["Ta", 0.1, 0.1648, 0.8153], ["O", 0.5449, 0.3544, 0.5567], ["Ta", 0.1443, 0.7012, 0.5083], ["O", 0.9568, 0.7761, 0.8079], ["O", 0.9558, 0.1039, 0.5578], ["O", 0.1929, 0.5088, 0.9517], ["Ta", 0.5948, 0.6309, 0.7571], ["O", 0.1173, 0.5933, 0.5526], ["Ta", 0.2977, 0.6582, 0.8179], ["O", 0.6703, 0.5924, 0.695], ["O", 0.8892, 0.0048, 0.9004], ["O", 0.774, 0.3993, 0.6627], ["Ta", 0.6935, 0.9372, 0.7231], ["O", 0.6799, 0.0977, 0.6023], ["O", 0.2094, 0.2434, 0.8531], ["Ta", 0.6769, 0.7455, 0.5456], ["Ta", 0.6242, 0.3908, 0.693], ["Ta", 0.785, 0.6821, 0.6617], ["O", 0.4161, 0.2072, 0.8971], ["Ta", 0.2634, 0.1277, 0.898], ["O", 0.2102, 0.2004, 0.4718], ["Ta", 0.1265, 0.4315, 0.5788], ["O", 0.5486, 0.4994, 0.4772], ["O", 0.2186, 0.1043, 0.9569], ["O", 0.873, 0.3764, 0.0026], ["O", 0.9693, 0.2267, 0.4862], ["O", 0.4948, 0.7111, 0.9482], ["Ta", 0.0664, 0.8152, 0.7615], ["Ta", 0.8551, 0.647, 0.8422], ["Ta", 0.3971, 0.8375, 0.9129], ["O", 0.6985, 0.5705, 0.5481], ["O", 0.8801, 0.4257, 0.456], ["Ta", 0.3778, 0.946, 0.5391], ["O", 0.1417, 0.3858, 0.6396], ["O", 0.5807, 0.2348, 0.669], ["O", 0.7162, 0.7352, 0.6104], ["O", 0.4684, 0.0154, 0.4922], ["O", 0.0702, 0.3111, 0.7831], ["O", 0.8847, 0.8759, 0.993], ["O", 0.9648, 0.6026, 0.8844], ["O", 0.3644, 0.8639, 0.4466], ["O", 0.3244, 0.9771, 0.8835], ["O", 0.1389, 0.1205, 0.6914], ["O", 0.3923, 0.0622, 0.6823], ["O", 0.8448, 0.0457, 0.7206], ["O", 0.0593, 0.9898, 0.4826], ["O", 0.6933, 0.2864, 0.7407], ["O", 0.445, 0.9962, 0.592], ["O", 0.3728, 0.3704, 0.4469], ["O", 0.7753, 0.5131, 0.9524], ["O", 0.5512, 0.4505, 0.9096], ["Ta", 0.5168, 0.1004, 0.637], ["O", 0.0842, 0.8066, 0.8813], ["O", 0.711, 0.6028, 0.8714], ["Ta", 0.7196, 0.9181, 0.91], ["O", 0.5719, 0.2404, 0.9594], ["O", 0.9563, 0.4189, 0.5941], ["O", 0.5571, 0.9032, 0.8932], ["O", 0.7216, 0.7635, 0.9353], ["O", 0.9609, 0.221, 0.9465], ["Ta", 0.8596, 0.1918, 0.8963], ["Ta", 0.5948, 0.2014, 0.7792], ["O", 0.245, 0.0541, 0.5403], ["O", 0.2562, 0.743, 0.9307], ["O", 0.7302, 0.6369, 0.7899], ["Ta", 0.0595, 0.4808, 0.7662], ["O", 0.4839, 0.4507, 0.6587], ["O", 0.7359, 0.2861, 0.4966], ["O", 0.7608, 0.3306, 0.8972], ["O", 0.0061, 0.4272, 0.7112], ["O", 0.615, 0.9854, 0.6749], ["O", 0.5839, 0.2687, 0.8337], ["O", 0.9323, 0.2011, 0.8424], ["O", 0.6224, 0.5998, 0.9954], ["O", 0.2197, 0.5304, 0.7799], ["Ta", 0.6452, 0.5966, 0.9286], ["O", 0.3775, 0.3728, 0.984], ["Ta", 0.1249, 0.6392, 0.9168], ["O", 0.1045, 0.0554, 0.8704], ["O", 0.9167, 0.9672, 0.6335], ["O", 0.6487, 0.0358, 0.7727], ["O", 0.9392, 0.2148, 0.6585]]}, "definitions": "The barrier for holes is the channel's valence edge less the insulator's, and that for electrons is the insulator's conduction edge less the channel's. By our own rule, the glass's valence edge passes over one filled level for every 20 anions, which in oxides usually puts it 0.2 to 0.7 eV under the highest, and with nitrogen can put it further. Its conduction edge passes over up to as many empty levels that are spread over fewer than ten atoms.", "run_times": ["r²SCAN and HSE06 on the channel's crystal in our DFT code (8 atoms): 26 s on 16 vCPUs (Intel Xeon).", "melt, quench and vibrations of the glass with PET-MAD, 6 runs (98 atoms): 900 to 1,981 s each on 4 vCPUs (AMD EPYC, Intel Xeon).", "r²SCAN relaxation of the glass in our DFT code, 6 runs (98 atoms): 135 to 507 s each on 16 vCPUs (AMD EPYC, Intel Xeon).", "levels of the glass in our DFT code, once with HSE06 and twice with dielectric-dependent PBE0, 6 runs (98 atoms): 205 to 414 s each on 16 vCPUs (AMD EPYC).", "melt and quench of the insulator on the channel with PET-MAD, 10 runs (209 atoms): 581 to 1,205 s each on 16 vCPUs (AMD EPYC, Intel Xeon).", "r²SCAN relaxation of the stack in our DFT code, 10 runs (209 atoms): 126 to 290 s each on 16 vCPUs (AMD EPYC, Intel Xeon)."]}